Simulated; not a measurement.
{"formula": "La4SbN2", "space_group": "Cmcm", "property": "orbital make-up of the electronic states", "method": {"name": "r²SCAN, with Löwdin's projections of the states", "program": "our DFT code", "known_error": "In our tests on 61 crystals, our DFT code and VASP agreed within 0.05 eV on a centre and 1 point on a share nine times in ten, but another choice of orbitals often changes a share by 10 to 60% of itself, and typically moves a centre by 0.1 eV, or by 0.3 for an early metal's d and 0.7 for a metal's p."}, "notes": ["Our DFT code projects the states on free atoms' orbitals, made orthogonal by Löwdin's method, and our own script averages over energy, so counts and shares are approximate.", "The values leave out spin–orbit coupling."], "caution": "The crystal's structure or ground state is in some doubt; see the notes after the results.", "structure": {"cell": {"a": 4.068, "b": 12.817, "c": 13.248}, "sites": [["La", "4a", 0, 0, 0], ["La", "4c", 0, 0.4161, 0.25], ["La", "8f", 0, 0.2634, 0.6019], ["Sb", "4c", 0, 0.1055, 0.25], ["N", "8f", 0, 0.3616, 0.0593]], "relaxed_in": "r²SCAN", "starting_structure": "a calculated one from the Alexandria database"}, "values": {"filled_shells": null, "shares_at_the_fermi_level_percent": null}, "ground_state": {"method": "r²SCAN", "program": "our DFT code", "energy_above_hull_meV_per_atom": 95, "magnetic_order": "ferromagnetic", "kind_of_order_is_decided_in_this_method": false}, "notes_on_the_results": {"notes": ["A run for this analysis departs from the ground state's: a moment differs by 0.91 μB. So one of the two isn't converged, or they are in different states. For that reason its figures, which follow, don't count as the crystal's values. Filled states per atom, of the shells that this analysis covers, with their centre, and in brackets their mean energies around the 10% and the 90% mark: La 5d, 1.9 electrons at −2.12 eV (−4.23 to −0.24); La 4f, 0.2 electrons at −2.08 eV (−3.40 to −0.25); Sb 5s, 1.5 electrons at −9.31 eV (−9.49 to −8.91); Sb 5p, 3.6 electrons at −2.56 eV (−3.61 to −1.55); N 2p, 3.9 electrons at −2.78 eV (−3.59 to −2.02). Energies are from the Fermi level, and states are counted down to −12 eV, or −17 for Sb 5s. A shell may have gaps between its marks, and a little weight in a distant band can pull either one far out. The d shell of La is wide enough to take in part of its neighbours' states, so its count can be too high. The f shell of La is empty in the free atom, so what is counted in it is mixed in from other states, and depends much on the projection.", "A run for this analysis departs from the ground state's: a moment differs by 0.91 μB. So one of the two isn't converged, or they are in different states. For that reason its figures, which follow, don't count as the crystal's values. States at the Fermi level, per eV and per atom of each element: La 5d 0.842, La 4f 0.087, Sb 5s 0.008, Sb 5p 0.056 and N 2p 0.093. So the states there are 79% La 5d, 8% La 4f, 1% Sb 5p, 4% N 2p and 7% in other orbitals. The d shell of La is wide enough to take in part of its neighbours' states, so its share can be too high. The f shell of La is empty in the free atom, so its share depends much on the projection. All the states, of both spins, per eV and atom: 0.612 at the Fermi level. Below it they average 0.548 over 0.3 eV and 0.326 over 1.5 eV, and above it 0.588 and 0.765. Within 1.5 eV of the Fermi level, and averaged over about 0.1 eV, that density is highest (1.21) at the upper end of that range. It is lowest (0.039) at −0.95 eV.", "The remaining notes are on the crystal's structure and ground state.", "The magnetic order is undecided, since a rougher run with opposed spins, which are slight within the atomic spheres, ended near or below parallel spins and wasn't followed up. DFT often gives a metal weak moments that the real one lacks, so this one's may not be real."]}, "run_times": {"this_property": ["Our DFT code, r²SCAN single point with density of states, 4 runs (14 atoms, 1,445-point k-mesh for the density of states, spin-polarised): from 2.7 min (243 k-points) to 7.9 min (784 k-points) on 16 vCPUs, summing to 20 min."]}}